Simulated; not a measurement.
{"step": "SiHCl3* → SiHCl2* + Cl*", "covered_by": "CO*, 10 in the cell, or 8.1 a nm²", "face": "tetragonal MoSi₂(112)", "about": "Part of a network of reactions for the thermal atomic layer deposition of MoSi2 on itself. The slab was cut from the crystal at rev-vdW-DF2's lattice (a = 3.215, c = 7.867 Å), and is 8.3 Å thick, with its lowest 57% of atoms held and Si outermost. In rev-vdW-DF2 it had the lowest surface energy of 19 endings of 9 low-index faces that aren't polar, each in its smallest cell, at chemical potentials midway between those of the film's equilibria with its two neighbouring solids. In rev-vdW-DF2's tests of this slab with Cl, CO and an adatom, a finer k-mesh than the energies' moved an energy of adsorption by up to 0.02 eV (1.8%), a wider cell (where the site was the same) by 0.03 eV (2.3%), and more held layers by 0.09 eV (7.4%), where the percentages are of those energies' mean size. Its outer atoms shift off their symmetric places, in patterns that lie within 0.02 eV a cell of one another. The film is taken to be this form of the crystal, though it may grow in another, or be amorphous.", "method": "Plane-wave PAW DFT in our DFT code. rev-vdW-DF2 made the structures and vibrations, from starts that learned potentials proposed, and r²SCAN+rVV10, optB88-vdW and RPBE are single points on those structures. optB88-vdW is close kin to rev-vdW-DF2, so their agreement shows little. RPBE has no dispersion, so it binds large fragments too weakly, to the slab and to each other. A star marks what is adsorbed. Energies are electronic, with no zero-point energy unless they say so. PET-MAD ran with D3 dispersion. The slab is Mo24Si60, with its lowest 48 atoms held, in a cell of 1.24 nm² by 27.5 Å, with a dipole correction. Its k-mesh is 2×2 shifted for structures and 3×3 for energies, which are extrapolated from a Gaussian smearing of 0.2 eV. Each energy had a search for lower electronic states. rev-vdW-DF2's also tested for a magnet, and the other methods have spin only where it found one. In a bond or a structure the slab's atoms are marked (s) and the layer's (l), and z is from the slab's highest atom under the layer alone. Atoms count as bonded within 1.22 times the sum of their covalent radii plus 0.1 Å, and hollows of different stacking aren't told apart. Wavenumbers are with the slab held still, so by the reduced mass the stretch of a bond to one of its atoms is too low, by up to about half where that atom is much the lighter. The layer is held still too, so the stretch of a heavy atom's bond to one of its light atoms can be several times too low. The layer's copies are spectators, and whatever the equation names is added to them. Every structure has that same count, which stay whole on the slab but are arranged anew, and its energy is taken against the layer alone, as its own search arranged it, which needn't be the lowest way. What is added can squeeze the spectators into the rest of a small cell, which can cost more than on a wide face at this coverage. Only a metal atom that is added, bare or in a complex, may bond to spectators, and not if one of its ligands is their like. Any other bond to one counts as another species, and so as another step. Whether such a layer would form, or last at a process's temperature, isn't tested here. Each reactant and product is at its lowest found, in a cell of its own with the whole layer. But SiHCl3* was sought by landing the free molecule, so a lower form may lie behind a barrier. A path may pass through such a form, and the values still count from the given one.", "the_layer_alone_in_rev-vdW-DF2": {"copies_by_their_bonds": {"C to 1 Si": 3, "C to 1 Mo": 3, "C to 2 Si": 2, "C to 2 Si; O to 1 Si": 1, "C to 1 Mo and 1 Si": 1}, "it_rebuilds_the_face": "It moves atoms of the slab by up to about 1.6 Å."}, "search": "The learned potential PET-MAD began 18 scans and 40 guesses with the bonds half made, tried tops in 96 further arrangements of the spectators, and refined the lowest. DFT tried 2 of its lowest paths, and a lower one may exist. Moves between sites, of the spectators too, are taken to be faster than the step.", "known_errors": ["Against 15 barriers of small molecules on Ru, Rh, Ir and NiAl, derived from measurements (three are those of functionals that match molecular beams, one of them RPBE), the mean absolute error was 0.41 eV (46% of the mean size) in rev-vdW-DF2, 0.50 (55%) in r²SCAN+rVV10, 0.35 (39%) in optB88-vdW and 0.16 (18%) in RPBE. On average rev-vdW-DF2 put the 7 from the gas 0.56 eV (77%) too low, the 5 splittings on the surface 0.29 eV (31%) too low and the 3 recombinations 0.28 eV (22%) too high. In rev-vdW-DF2, 29 differences between them of over 0.2 eV (0.87 on average) were 58% off, and 86% had the right sign. So rev-vdW-DF2 missed our pass mark (0.2 eV and 25%, with differences under 50% off and 85% right in sign). RPBE met it. Trends between faces are barely tested. No measured case had a halogen, a precursor or a large ligand, or was on Mo or a silicide.", "That check is of clean faces. Among spectators only two values were checked, water's binding among O on Ru and CO's barrier to burning among O on Rh (with 0.44 of a layer, against the measured 0.5), and the mean absolute error was 0.18 eV (20% of the mean size) in rev-vdW-DF2, 0.33 (37%) in r²SCAN+rVV10, 0.18 (21%) in optB88-vdW and 0.27 (30%) in RPBE. These are too few for a pass.", "A lower arrangement may exist. A fragment that is no step's reactant has seldom had such a start.", "Of 161 random states and tops on covered faces, a search twice as long from another seed found one lower by over 0.1 eV for 29 (18%), by 1.12 eV at most, and only a higher one for 25. It found one for 1 of the 2 that had none.", "In 14 random cases with no spin in the narrower cells, VASP's r²SCAN+rVV10 gave the saddles' heights over their two ends within 0.008 eV of this program's on average (1.0% of their mean size), and 0.04 eV at worst."], "outcome": "The top is a saddle that was converged on DFT's forces, with a negative curvature along its mode. DFT relaxations from its two sides gave the structures before and after it. Those could stop at 0.05 eV/Å, so either may be a shelf and no true minimum.", "top_above_the_free_molecule_eV": {"covered": {"r²SCAN+rVV10": 0.13, "optB88-vdW": 0.01, "RPBE": 1.23, "signs": "too near zero to tell"}, "clean": {"rev-vdW-DF2": 0.17, "r²SCAN+rVV10": 0.28, "optB88-vdW": 0.15, "RPBE": 1.04}}, "rise_of_the_top_from_the_clean_face_eV": {"optB88-vdW": -0.13, "RPBE": 0.19, "signs": "differ, but only by RPBE's"}, "in_rev-vdW-DF2": {"apart": {}, "along_the_path": {"before": {"eV_against_the_top_on_the_structures_mesh": -0.6, "parting_Si2–Cl4_Å": 2.07, "bonded": "it lies clear of the slab"}, "top": {"eV_against_the_top_on_the_structures_mesh": 0.0, "parting_Si2–Cl4_Å": 2.33, "bonded": "Si to 1 Si; Cl to 1 Si"}, "after": {"eV_against_the_top_on_the_structures_mesh": -1.32, "parting_Si2–Cl4_Å": 3.41, "bonded": "Si to 1 Si; Cl to 1 Si"}}, "at_the_top": {"bonds_to_the_slab_Å": {"Si2–Si(s)": [2.58], "Cl4–Si(s)": [2.51]}, "own_bonds_Å": {"Cl1–Si2": 2.08, "Si2–H3": 1.48, "Si2–Cl4": 2.33, "Si2–Cl5": 2.07}, "bader_charge_e": -0.17, "bader_charges_e": {"Cl1": -0.72, "Si2": 2.46, "H3": -0.57, "Cl4": -0.64, "Cl5": -0.71}, "work_function_eV": {"the_layer_alone": 5.68, "with_it": 5.97}, "wavenumbers_cm-1": "114i 32 38 73 82 108 172 188 223 246 463 523 616 819 2202", "to_the_nearest_spectators_Å": ["H3–O(l) 2.38", "Cl4–O(l) 3.14", "Cl5–C(l) 3.23"], "structure_Å": "Cl1 0.00 0.00 4.77; Si2 -0.82 -0.41 2.91; H3 -1.47 0.89 2.64; Cl4 1.16 -1.42 2.22; Cl5 -2.22 -1.89 3.28; Si(s) -0.53 -0.98 0.41; O(l) -2.88 2.35 1.39; O(l) 3.69 0.44 2.23; C(l) -0.74 -4.20 1.58"}}, "notes": ["In rev-vdW-DF2 the reactant's state has a rearranged layer and slab, which by themselves lie 1.06 eV below those against which the top is taken. The path wasn't joined to it, so no energy or rate is taken from that state.", "The two faces' tops are bound in unlike ways, so their difference includes a change of path."], "notes_on_the_results": {"doubts": ["The top, with the layer, moves an atom of the slab by about 1.79 Å, so it doesn't simply lie on the face as that was cut."]}, "run_times": ["a search for a fragment's layers with the learned potential PET-MAD (128 atoms): 5,764 s on 16 vCPUs (AMD EPYC).", "anneals by molecular dynamics, and relaxations with a learned potential, and not DFT (104 atoms): 109 s on one shared H100.", "relaxations with a learned potential, and not DFT (104 atoms): 1 s on one shared H100.", "rev-vdW-DF2 relaxation of a slab in our DFT code, 5 runs (104 atoms): 157 to 288 s each on 16 vCPUs (AMD EPYC, Intel Xeon).", "rev-vdW-DF2 single point on a slab in our DFT code, with a search for lower electronic states, 6 runs (104 to 109 atoms): 25 to 792 s each on 16 vCPUs (AMD EPYC, Intel Xeon).", "a search for a fragment's poses with the learned potential PET-MAD (89 atoms): 430 s on 16 vCPUs (AMD EPYC).", "a search for a step's saddles with the learned potential PET-MAD, 2 runs (89 to 109 atoms): 1,259 to 1,987 s each on 16 vCPUs (AMD EPYC, Intel Xeon).", "a search for a fragment's poses among spectators with the learned potential PET-MAD (109 atoms): 1,145 s on 16 vCPUs (AMD EPYC).", "rev-vdW-DF2 search for a saddle and its ends in our DFT code, with the learned potential PET-MAD choosing the steps (109 atoms): 3,798 s on 16 vCPUs (AMD EPYC).", "r²SCAN+rVV10 single point on a slab in our DFT code, with a search for lower electronic states, 3 runs (104 to 109 atoms): 122 to 362 s each on 16 vCPUs (AMD EPYC, Intel Xeon).", "optB88-vdW single point on a slab in our DFT code, with a search for lower electronic states, 3 runs (104 to 109 atoms): 42 to 91 s each on 16 vCPUs (AMD EPYC, Intel Xeon).", "RPBE single point on a slab in our DFT code, with a search for lower electronic states, 3 runs (104 to 109 atoms): 64 to 80 s each on 16 vCPUs (Intel Xeon).", "rev-vdW-DF2 force constants of an adsorbate by finite differences in our DFT code (109 atoms): 1,031 s on 16 vCPUs (Intel Xeon)."]}